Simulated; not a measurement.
{"material": "amorphous Ge₁₀Sb₈Te₈₂", "family": "infrared chalcogenide glasses", "design": {"base": "Te", "second": "Ge", "second_percent": 10, "third": "Sb", "third_percent": 8, "fourth": null, "fourth_percent": 0}, "nominal_atomic_percent": {"Ge": 10.0, "Sb": 8.0, "Te": 82.0}, "method": "One cell of this glass, which learned potentials quenched from the melt and DFT then relaxed. One cell's values scatter about the glass's. The melts were cooled under a load, which was chosen to bring six trial glasses near their measured densities. So fast a quench leaves more disorder than a real glass has, and the composition may really crystallise or unmix. VASP then calculated the cells in r²SCAN+rVV10 at one k-point, without spin. A learned potential proposes how the ions follow a strain or a field, and directions in which it slides are pinned. That can leave one cell's modulus a fifth too high. The moduli are Voigt's averages, an upper bound. Neighbours are counted within 0.4 Å of the sum of their covalent radii but not across four-membered rings, and their means are over the atoms. The mean bond length averages each kind of bond's median. The formation energy is from the elements' crystals and molecules, with no correction. The electrons' responses are plain r²SCAN's. The spectrum is of independent electrons on a finer mesh, with the empty bands raised by HSE06's shift. Tauc's line is fitted where α is 100,000 to 400,000 per cm. The index is at 1550 nm, from that spectrum alone. The index leaves out the defects' absorption, below the Tauc gap or under 0.25 eV in r²SCAN. A nearly gapless cell's index can be a fifth from the others'.", "check_against_measurements": {"summary": "Against measurements on chalcogenide films and glasses, this method's mean error, and its root-mean-square error in a change, were: density 3% low and 4% (32 cases, and 1 with no value); Young's modulus 14% low and 20% (32 cases); index 7% high and 11% (18 cases); dielectric constant κ 4% high and 24% (8 cases, and 2 with no value); Tauc gap 22% low and 29% (27 cases). Over amorphous materials of all sorts, they were 1% high and 2% for 50 bond lengths, and 1% high and 13% for 53 coordination numbers. Between like materials the Tauc gap did no better than predicting no change. There were too few cases to judge dielectric constant κ. No formation energy or thermal conductivity was compared.", "properties": {"density": {"bar": "met", "least_change_taken_as_resolved": "10%"}, "Young's modulus": {"bar": "missed, with an error in a change of 20%, against a bar of 13% and 44% for predicting no change", "least_change_taken_as_resolved": "22%"}, "refractive index": {"bar": "missed, with an error in a change of 11%, against a bar of 3.5% and 22% for predicting no change", "least_change_taken_as_resolved": "13%"}, "mean bond length": {"bar": "missed, with an error in a change of 2.7% among films, against a bar of 2% and 22% for predicting no change", "least_change_taken_as_resolved": "4%"}, "mean coordination number": {"bar": "missed, with an error in a change of 13% (15% among films), against a bar of 10% and 69% for predicting no change", "least_change_taken_as_resolved": "17%"}}, "failed": {"Tauc gap, between like materials": "an error in a change of 29%, against a bar of 9% and 24% for predicting no change"}}, "atoms_in_the_cell": {"Ge": 10, "Sb": 8, "Te": 82}, "density_g_per_cm3": 5.713, "youngs_modulus_gpa": 20.549, "mean_coordination": 2.4, "mean_bond_length_angstrom": 2.777, "formation_energy_ev_per_atom": 0.081, "refractive_index": 4.704, "tauc_gap_ev": 0.521, "bulk_modulus_gpa": 17.89, "shear_modulus_gpa": 7.852, "hse06_gap_between_levels_at_gamma_ev": 0.333, "failures": ["It gave no response to a field. Its gap in r²SCAN is under 0.25 eV, which is too narrow for a finite field."], "structure_from_the_learned_potential": {"cubic_cell_side_angstrom": 15.06, "positions_angstrom": {"Ge": [[12.053, 1.623, 5.53], [8.069, 9.151, 0.558], [14.884, 8.719, 7.149], [9.763, 4.309, 3.829], [9.202, 10.609, 12.783], [11.977, 10.709, 7.961], [6.037, 4.525, 11.008], [12.437, 6.111, 11.297], [0.786, 1.784, 12.359], [13.866, 2.195, 9.232]], "Sb": [[7.653, 4.702, 5.432], [10.725, 4.777, 8.23], [3.301, 0.784, 4.992], [13.693, 13.934, 7.218], [1.659, 10.981, 0.998], [4.955, 12.965, 3.401], [11.143, 11.23, 1.023], [14.821, 5.727, 1.688]], "Te": [[6.389, 6.297, 9.171], [0.754, 10.819, 8.402], [1.265, 6.66, 7.899], [9.291, 5.357, 1.447], [2.309, 6.642, 0.9], [10.212, 2.569, 14.52], [12.963, 3.834, 6.622], [4.384, 4.594, 7.881], [5.748, 1.031, 6.42], [8.674, 13.377, 4.983], [13.74, 0.227, 11.204], [1.556, 1.232, 1.249], [4.128, 8.655, 10.476], [10.342, 0.505, 10.553], [7.424, 0.947, 10.13], [3.347, 14.612, 14.59], [13.538, 11.433, 9.946], [6.123, 8.819, 13.711], [14.275, 0.437, 4.935], [12.779, 11.723, 5.722], [11.641, 13.569, 2.638], [1.697, 1.085, 8.462], [8.801, 2.924, 7.463], [7.394, 14.998, 2.238], [2.687, 8.879, 3.056], [4.591, 11.832, 0.811], [12.652, 6.15, 13.881], [11.832, 3.593, 10.646], [6.157, 6.216, 2.973], [6.455, 1.09, 14.925], [0.892, 12.742, 3.106], [7.352, 11.478, 3.521], [4.532, 13.266, 9.362], [4.738, 5.499, 13.073], [13.951, 9.745, 1.033], [1.38, 6.399, 12.099], [7.208, 9.789, 11.343], [0.055, 3.234, 3.001], [10.509, 1.838, 3.448], [0.267, 6.257, 4.418], [4.712, 2.494, 9.989], [3.244, 3.366, 0.893], [5.201, 9.153, 1.799], [6.716, 8.421, 5.435], [14.777, 9.019, 4.546], [3.239, 11.158, 4.842], [11.419, 7.394, 2.128], [3.713, 2.845, 13.22], [2.177, 13.879, 6.723], [9.576, 11.459, 8.484], [6.776, 10.138, 7.708], [2.152, 3.092, 6.211], [3.902, 4.939, 4.058], [12.613, 2.584, 0.863], [12.373, 8.144, 7.731], [3.654, 6.986, 6.179], [8.387, 11.854, 15.016], [1.385, 14.461, 10.77], [10.425, 8.766, 14.185], [6.475, 13.678, 11.287], [3.917, 9.679, 7.934], [10.235, 7.349, 10.596], [8.824, 6.171, 12.682], [10.302, 9.595, 3.34], [13.92, 10.356, 13.394], [9.997, 0.077, 13.307], [11.964, 5.634, 4.49], [10.7, 12.087, 11.255], [14.049, 13.794, 1.243], [6.375, 13.327, 6.948], [14.536, 7.461, 10.431], [11.047, 0.049, 7.326], [2.111, 8.733, 13.646], [0.914, 3.536, 10.293], [1.179, 12.983, 13.9], [6.64, 3.719, 1.048], [12.333, 12.706, 13.582], [14.236, 3.815, 13.971], [2.761, 10.76, 11.738], [6.327, 2.258, 3.622], [9.131, 7.149, 5.891], [8.311, 3.604, 11.798]]}}, "structure_relaxed_by_dft": {"cubic_cell_side_angstrom": 15.234, "positions_angstrom": {"Ge": [[12.203, 1.551, 5.701], [8.093, 9.579, 0.532], [14.928, 8.736, 7.218], [9.95, 4.3, 4.002], [9.26, 10.942, 12.889], [12.017, 10.845, 8.041], [5.986, 4.616, 11.316], [12.431, 6.389, 11.488], [0.965, 2.004, 12.564], [13.965, 2.397, 9.419]], "Sb": [[7.852, 4.66, 5.662], [10.887, 4.996, 8.435], [3.299, 0.784, 5.202], [13.84, 13.984, 7.34], [1.76, 11.204, 1.004], [4.955, 12.895, 3.632], [11.315, 11.485, 1.021], [14.9, 5.77, 1.784]], "Te": [[6.392, 6.377, 9.437], [0.643, 10.842, 8.453], [1.229, 6.726, 7.975], [9.591, 5.576, 1.702], [2.186, 6.624, 0.852], [10.437, 2.704, 14.627], [13.083, 3.865, 6.752], [4.568, 4.709, 7.992], [5.764, 1.023, 6.609], [8.688, 13.808, 4.594], [13.564, 0.283, 11.082], [3.183, 0.557, 1.782], [4.199, 8.79, 10.743], [10.627, 0.645, 10.646], [7.233, 0.995, 10.27], [3.732, 14.866, 14.439], [13.634, 11.564, 10.015], [6.122, 9.159, 13.885], [14.475, 0.434, 5.157], [12.862, 11.802, 5.769], [11.927, 13.766, 2.664], [1.671, 1.13, 8.671], [8.982, 3.07, 7.76], [7.599, 15.013, 2.123], [2.712, 8.798, 3.082], [4.595, 11.85, 1.0], [12.807, 6.385, 14.055], [11.967, 3.836, 10.845], [6.098, 6.225, 2.845], [6.673, 0.952, 14.702], [0.933, 12.874, 3.189], [7.444, 11.509, 3.671], [4.612, 13.295, 9.215], [4.416, 5.456, 13.255], [14.023, 9.864, 1.062], [1.327, 6.64, 12.086], [7.191, 10.154, 11.503], [0.529, 3.071, 2.2], [10.702, 1.826, 3.612], [0.341, 6.254, 4.496], [4.821, 2.552, 10.119], [3.171, 3.484, 1.306], [5.254, 9.032, 1.877], [6.654, 8.249, 5.433], [14.903, 8.991, 4.607], [3.246, 11.041, 4.929], [11.621, 7.596, 1.99], [3.558, 2.726, 13.442], [2.097, 14.038, 6.902], [9.659, 11.666, 8.638], [6.745, 9.998, 7.655], [2.161, 3.121, 6.295], [4.102, 4.706, 4.113], [12.97, 2.446, 0.418], [12.388, 8.254, 7.817], [3.595, 7.024, 6.265], [8.546, 12.243, 15.138], [1.318, 14.892, 11.136], [10.359, 9.013, 14.265], [6.434, 13.776, 11.291], [4.009, 9.572, 8.115], [10.103, 7.427, 10.754], [8.819, 6.297, 12.95], [10.456, 9.739, 3.27], [14.085, 10.565, 13.631], [10.072, 0.249, 13.387], [12.154, 5.572, 4.659], [10.861, 12.337, 11.356], [14.38, 14.159, 1.411], [6.388, 13.567, 7.0], [14.523, 7.666, 10.536], [11.168, 15.158, 7.435], [2.064, 8.892, 13.743], [0.955, 3.638, 10.386], [1.379, 13.135, 14.088], [6.564, 3.354, 0.852], [12.582, 12.952, 13.724], [14.303, 4.027, 13.772], [2.767, 10.947, 11.871], [6.595, 2.097, 3.417], [9.162, 7.144, 6.001], [8.281, 3.713, 12.122]]}}, "run_times": ["melt and quench on a learned NEP in LAMMPS, and an anneal on PET-MAD-S 1.6, 6 runs (100 atoms): 1,245 to 1,275 s each on 4 vCPUs (AMD EPYC).", "r²SCAN+rVV10 relaxation in VASP, 6 runs (100 atoms): 1,326 to 2,856 s each on 16 vCPUs (AMD EPYC, Intel Xeon).", "r²SCAN response to a field in VASP, with no result, 2 runs: 110 to 136 s each on 16 vCPUs (AMD EPYC).", "r²SCAN+rVV10 elastic constants in VASP, 6 runs (100 atoms): 870 to 1,764 s each on 16 vCPUs (AMD EPYC, Intel Xeon).", "HSE06 levels in VASP, 4 runs (100 atoms): 185 to 264 s each on 16 vCPUs (AMD EPYC, Intel Xeon).", "r²SCAN optical spectrum in VASP, 4 runs (100 atoms): 463 to 821 s each on 16 vCPUs (AMD EPYC, Intel Xeon).", "r²SCAN response to a field in VASP, 2 runs (100 atoms): 4,736 to 5,676 s each on 16 vCPUs (AMD EPYC, Intel Xeon).", "r²SCAN+rVV10 force constants in VASP (100 atoms): 657 s on 16 vCPUs (AMD EPYC)."]}